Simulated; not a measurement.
{"formula": "AgSb2F12", "space_group": "P-1", "property": "surface energy and band edges", "of": {"face": "(0 0 1)", "termination": "F, with F at 0.67 Å and SbF at 1.49 Å beneath it as cut"}, "method": {"name": "r²SCAN+rVV10 on a slab, with HSE06 for the band edges that are marked so", "program": "dft", "known_error": "Magnets with a gap are untested, and on ten faces of other crystals ionisation energies were on average 0.8 eV too low in r²SCAN and 0.4 eV off in HSE06, and up to 1.7 and 1.1 too low."}, "notes": ["The slab was started in the crystal's magnetic order, and no other was tried at the face.", "Layers, chains or molecules can stay where the learned potential left them, with forces under the limit, so the outer atoms' moves are unsure.", "The moments are sizes, for each element's outermost atoms, however deep those lie. Each is within a sphere whose radius is about 0.4 of its atom's shortest bond, so a change in that bond at the face changes the value by that alone.", "The cut breaks no bond between nearest neighbours.", "The slab's atoms weren't shaken in DFT, so any distortion that orders the orbitals at the face may have been missed. In our tests with a U on six faces whose ions have a choice of orbitals, shaking lowered two surface energies, by 12 and 23%.", "The slab is bare and stoichiometric. A learned potential (PET-OMat) chose its cut and starting positions, from which r²SCAN+rVV10 relaxed it, with its middle held. A reconstruction may have been missed.", "The values leave out spin–orbit coupling.", "The remaining notes are on the crystal's structure and ground state.", "Without a U, the gap in r²SCAN+rVV10 of a compound with moments on an open d shell can be several times too narrow.", "r²SCAN+rVV10 can choose the wrong magnetic order, or give one to a crystal that really has none."], "caution": "Some of these results are doubtful; see the notes after them.", "structure": {"cell": {"a": 5.01, "b": 5.343, "c": 8.515, "alpha": 76.81, "beta": 89.74, "gamma": 68.05}, "sites": [["Ag", "1a", 0, 0, 0], ["Sb", "2i", 0.2392, 0.5262, 0.7273], ["F", "2i", 0.1507, 0.2515, 0.2742], ["F", "2i", 0.1736, 0.2762, 0.6274], ["F", "2i", 0.1991, 0.2896, 0.9352], ["F", "2i", 0.3068, 0.7428, 0.8704], ["F", "2i", 0.3091, 0.7527, 0.546], ["F", "2i", 0.3623, 0.6954, 0.2214]], "relaxed_in": "r²SCAN+rVV10", "starting_structure": "a measured one from the Crystallography Open Database", "slab": {"atoms": 90, "thickness_A": 24.8, "surface_cell": {"a": 5.8, "b": 8.58, "gamma": 94.0}}}, "values": {"surface_energy_J_per_m2": 0.14, "cleavage_energy_meV_per_A2": 17.6, "ionisation_energy_eV": 10.31, "electron_affinity_eV": 9.16, "ionisation_energy_hse06_eV": 11.67, "electron_affinity_hse06_eV": 8.61, "gap_at_face_eV": 1.14, "tensile_surface_stress_averaged_over_directions_N_per_m": 0.0, "outer_atoms_move_out_from_slab_middle_A": {"F": 0.01}, "moment_within_spheres_of_topmost_atoms_μB": {"Ag": 0.62}, "their_moment_within_spheres_in_the_crystal_μB": {"Ag": 0.62}}, "ground_state": {"method": "r²SCAN+rVV10", "program": "dft", "energy_above_hull_meV_per_atom": 0, "magnetic_order": "antiferromagnetic", "kind_of_order_is_decided_in_this_method": false}, "notes_on_the_results": {"notes": ["The electron affinity lies outside the usual range, so it may be wrong.", "The remaining notes are on the crystal's structure and ground state.", "Its volume ends 7% smaller than in the measured structure from which it began. The calculation leaves out thermal and zero-point expansion.", "The magnetic order is undecided, since the lowest states are too close to rank with confidence.", "The gap depends on the order: in r²SCAN+rVV10 and on the same k-points, another state, with a net moment of 1.0 μB per formula unit, has a gap that is 0.10 eV narrower."]}, "run_times": {"this_property": ["The learned potential PET-OMat, first guess at the structure, which DFT may not use (30 atoms): 9 s on 4 vCPUs (Intel Xeon).", "The learned potential PET-OMat, screening and relaxations of candidate slabs, 4 runs: from 3.0 min (at most 96 atoms, 1 face) to 15 min (at most 96 atoms, 10 faces) on 16 vCPUs, summing to 31 min.", "r²SCAN+rVV10 relaxation in a fixed cell, 6 runs (spin-polarised, cell with vacuum): from 44 s (60 atoms, 6 k-points, 7 steps) to 4.5 min (150 atoms, 4 k-points, 7 steps) on 16 vCPUs (AMD EPYC), summing to 13 min.", "r²SCAN+rVV10 single point, 12 runs (spin-polarised): from 13 s (30 atoms, 28 k-points) to 3.5 min (150 atoms, 4 k-points, cell with vacuum) on 16 vCPUs, summing to 14 min.", "r²SCAN+rVV10 single point with band energies, 4 runs (spin-polarised): from 15 s (30 atoms, 24 k-points, bands at 1 k-point) to 6.0 min (150 atoms, 6 k-points, bands at 17 k-points, cell with vacuum) on 16 vCPUs (AMD EPYC), summing to 14 min.", "HSE06 single point with band energies (30 atoms, 24 k-points, bands at 6 k-points, spin-polarised): 3.0 min on 16 vCPUs (Intel Xeon).", "HSE06 single point (60 atoms, 6 k-points, spin-polarised, cell with vacuum): 50 min on 16 vCPUs (AMD EPYC).", "HSE06 single point (90 atoms, 4 k-points, spin-polarised, cell with vacuum): 4.1 h on 32 vCPUs (Intel Xeon).", "HSE06 single point, unfinished (90 atoms, 4 k-points, spin-polarised, cell with vacuum): 5.0 h on 32 vCPUs (AMD EPYC).", "Together these used 325 vCPU-hours.", "These runs were for 3 cuts of its faces together."]}}